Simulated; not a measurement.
{"step": "Al(C2H5)3* + CuI* → Al(C2H5)3I* + Cu*", "face": "θ-CuAl₂(001)", "about": "Part of a network of reactions for the thermal atomic layer deposition of CuAl2 on itself. The slab was cut from the crystal at rev-vdW-DF2's lattice (a = 6.044, c = 4.870 Å), and is 7.1 Å thick, with its lowest 55% of atoms held and Al outermost. In rev-vdW-DF2 it had the lowest surface energy of 29 endings of 9 low-index faces that aren't polar, each in its smallest cell, at chemical potentials midway between those of the film's equilibria with its two neighbouring solids. In rev-vdW-DF2's tests of this slab with Cl, CO and an adatom, a finer k-mesh than the energies' moved an energy of adsorption by up to 0.07 eV (5.8%), a wider cell (where the site was the same) by 0.02 eV (1.8%), and more held layers by 0.10 eV (8.0%), where the percentages are of those energies' mean size. The film is taken to be this form of the crystal, though it may grow in another, or be amorphous.", "method": "Plane-wave PAW DFT in our DFT code. rev-vdW-DF2 made the structures and vibrations, from starts that learned potentials proposed, and r²SCAN+rVV10, optB88-vdW and RPBE are single points on those structures. optB88-vdW is close kin to rev-vdW-DF2, so their agreement shows little, and RPBE has no dispersion, so it binds large fragments too weakly. A star marks what is adsorbed. Each fragment is alone in its cell on a clean face, where a film that grows is crowded and rough. Energies are electronic, with no zero-point energy unless they say so. The slab is Al64Cu24, with its lowest 48 atoms held, in a cell of 1.46 nm² by 27.5 Å, with a dipole correction. Its k-mesh is 3×3 for structures and 3×3 for energies, which are extrapolated from a Gaussian smearing of 0.2 eV. Each energy had a search for lower electronic states. rev-vdW-DF2's also tested for a magnet, and the other methods have spin only where it found one. Wavenumbers are with the slab held still, so by the reduced mass the stretch of a bond to one of its atoms is too low, by up to about half where that atom is much the lighter. Reactants and products are each at their lowest found, and apart, from runs that aren't among those timed here. For a metal complex that any cycle doses, a whole silane, H2, O2, O3 and N2O, that is only among the forms in which it lands from the gas. Atoms count as bonded within 1.22 times the sum of their covalent radii plus 0.1 Å, and hollows of different stacking aren't told apart.", "search": "The learned potential PET-MAD began 36 scans and 80 guesses with the bonds half made, and refined the lowest, which it also tried at 24 other places. Another learned potential climbed from 32 copies of the lowest tops. DFT tried 1 of the lowest paths, and a lower one may exist. Moves between sites and conformers are taken to be faster than the step. One calculator jumped between all these structures, which is the likely cause of any warning on its trajectory's energy.", "known_errors": ["Against 15 barriers of small molecules on Ru, Rh, Ir and NiAl, derived from measurements (three are those of functionals that match molecular beams, one of them RPBE), the mean absolute error was 0.41 eV (46% of the mean size) in rev-vdW-DF2, 0.50 (55%) in r²SCAN+rVV10, 0.35 (39%) in optB88-vdW and 0.16 (18%) in RPBE. On average rev-vdW-DF2 put the 7 from the gas 0.56 eV (77%) too low, the 5 splittings on the surface 0.29 eV (31%) too low and the 3 recombinations 0.28 eV (22%) too high. In rev-vdW-DF2, 29 differences between them of over 0.2 eV (0.87 on average) were 58% off, and 86% had the right sign. So rev-vdW-DF2 missed our pass mark (0.2 eV and 25%, with differences under 50% off and 85% right in sign). RPBE met it. Trends between faces are barely tested. No measured case had a halogen, a precursor or a large ligand, or was on Mo or a silicide.", "In all 26 whole reactions that were checked against tabulated enthalpies (of metal halides, carbonyls and RuO₄), all four methods put the way from the gaseous precursor to the film too far uphill, by a mean 1.6 to 1.9 eV a molecule (47% to 57% of the mean size). Their spread doesn't show this error, and how it's shared among the steps is unknown.", "A random 162 steps were searched again on PET-MAD alone, about three times as hard and from another seed. In rev-vdW-DF2 its top was over 0.1 eV lower (about 14% of a typical barrier) in 24, and that much higher in 11. Only 10 of the lower ones were converged saddles that lead to the products, and those were at most 0.5 eV lower.", "As a test of the program alone, VASP made r²SCAN+rVV10 single points on the same structures for 1099 steps of smaller fragments without spin. Its barriers differed from our DFT code's by a mean 0.004 eV (0.6% of their mean size), and by at most 0.03."], "outcome": "The top is a saddle that was converged on DFT's forces, with a negative curvature along its mode. DFT relaxations from its two sides gave the structures before and after it. Those could stop at 0.05 eV/Å, so either may be a shelf and no true minimum.", "top_above_the_reactants_eV": {"rev-vdW-DF2": 0.51, "r²SCAN+rVV10": 0.35, "optB88-vdW": 0.48, "RPBE": 0.69, "range": "0.34 eV, 67% of their mean size (0.16 eV without RPBE)"}, "reaction_energy_eV": {"rev-vdW-DF2": 0.36, "r²SCAN+rVV10": 0.32, "optB88-vdW": 0.26, "RPBE": 0.27, "range": "0.10 eV, 33% of their mean size (0.10 eV without RPBE)", "signs": "agree"}, "rates": {"about": "By transition-state theory, at kT/h over the highest in free energy of the top and the two sides, with no tunnelling, diffusion or count of equivalent paths. Where two fragments meet, a constant is per site, and is to be multiplied by both coverages. The adsorbate's atoms vibrate harmonically on a rigid slab, with imaginary modes and those under 50 cm⁻¹ raised to that, which understates the entropy of what is loosely bound.", "°C": [200, 300, 400], "forward": {"rev-vdW-DF2_zero_point_change_to_the_top_eV": 0.05, "rev-vdW-DF2_prefactor_over_the_top_at_300_°C_per_s": "5.6e+11", "log10_rate_constant_per_s": {"rev-vdW-DF2": [5.9, 6.9, 7.6], "r²SCAN+rVV10": [7.6, 8.3, 8.8], "optB88-vdW": [6.2, 7.1, 7.8], "RPBE": [4.0, 5.3, 6.3], "range": [3.6, 3.0, 2.5], "range_without_RPBE": [1.7, 1.4, 1.2]}}, "backward": {"rev-vdW-DF2_zero_point_change_to_the_top_eV": 0.03, "rev-vdW-DF2_prefactor_over_the_top_at_300_°C_per_s": "4.6e+11", "log10_rate_constant_per_s": {"rev-vdW-DF2": [9.8, 10.1, 10.4], "r²SCAN+rVV10": [11.1, 11.2, 11.2], "optB88-vdW": [9.0, 9.4, 9.8], "RPBE": [6.9, 7.8, 8.3], "range": [4.2, 3.4, 2.9], "range_without_RPBE": [2.1, 1.8, 1.4]}}}, "in_rev-vdW-DF2": {"apart": {"Al(C2H5)3*": "Al to 2 Al; C to 1 Al", "CuI*": "Cu to 4 Al and 1 Cu; I to 1 Al", "Al(C2H5)3I*": "C to 1 Al; I to 1 Al", "Cu*": "Cu to 4 Al and 2 Cu"}, "along_the_path": {"before": {"eV_against_the_top_on_the_structures_mesh": -0.02, "parting_Cu23–I24_Å": 2.77, "forming_Al1–I24_Å": 3.89, "bonded": "Al to 3 Al; C to 1 Al; Cu to 4 Al and 2 Cu; I to 1 Al"}, "top": {"eV_against_the_top_on_the_structures_mesh": 0.0, "parting_Cu23–I24_Å": 3.01, "forming_Al1–I24_Å": 3.38, "bonded": "Al to 3 Al; C to 1 Al; Cu to 4 Al and 2 Cu; I to 1 Al"}, "after": {"eV_against_the_top_on_the_structures_mesh": -0.54, "parting_Cu23–I24_Å": 4.35, "forming_Al1–I24_Å": 2.82, "bonded": "Al to 1 Al; C to 1 Al; Cu to 5 Al and 2 Cu; I to 1 Al"}}, "at_the_top": {"bonds_to_the_slab_Å": {"Al1–Al(s)": [2.78, 2.83, 3.04], "C9–Al(s)": [2.11], "Cu23–Al(s)": [2.36, 2.36, 2.38, 2.64], "Cu23–Cu(s)": [2.53, 2.58], "I24–Al(s)": [2.71]}, "own_bonds_Å": {"Al1–C2": 2.01, "C2–C5": 1.54, "Al1–C9": 2.51, "Al1–H11": 2.03, "C9–C12": 1.53, "Al1–C16": 2.01, "C16–C19": 1.54, "Cu23–I24": 3.01}, "bader_charge_e": -2.15, "bader_charges_e": {"Al1": 1.68, "C2": -0.65, "C5": 0.03, "C9": -0.69, "C12": 0.02, "C16": -0.65, "C19": 0.04, "Cu23": -1.04, "I24": -0.6}, "work_function_eV": {"clean": 4.06, "with_it": 4.04}, "d_band_centre_of_the_bonded_atoms_when_clean_eV": -3.8, "largest_move_of_a_slab_atom_Å": 0.78, "wavenumbers_cm-1": "76i 16 31 48 58 63 71 84 88 97 102 116 143 163 178 184 188 192 198 220 225 258 279 339 383 478 546 599 609 630 884 908 914 931 940 953 966 971 976 1160 1167 1173 1212 1213 1221 1346 1354 1360 1379 1387 1391 1430 1432 1437 1448 1449 1455 2859 2895 2900 2903 2909 2917 2919 2943 2955 2958 2970 2974 2983 2993 2998", "structure_Å": "Al1 0.00 0.00 2.35; C2 1.40 1.19 3.16; H3 2.40 0.86 2.81; H4 1.27 2.20 2.75; C5 1.37 1.23 4.69; H6 0.39 1.56 5.08; H7 1.58 0.24 5.13; H8 2.13 1.93 5.09; C9 -1.76 1.78 2.60; H10 -2.83 1.51 2.72; H11 -1.30 1.16 3.39; C12 -1.53 3.23 3.03; H13 -2.18 3.93 2.47; H14 -1.74 3.38 4.10; H15 -0.49 3.55 2.85; C16 -1.18 -1.39 3.19; H17 -2.21 -1.20 2.86; H18 -0.92 -2.39 2.80; C19 -1.13 -1.42 4.73; H20 -1.40 -0.45 5.17; H21 -1.82 -2.17 5.14; H22 -0.12 -1.67 5.10; Cu23 4.16 -2.25 0.41; I24 2.38 -2.36 2.83; Al(s) -1.74 1.66 0.49; Al(s) -0.87 -1.18 -0.07; Al(s) 1.09 0.75 -0.10; Al(s) 4.05 -2.28 -2.24; Cu(s) 3.20 -0.25 -0.90; Cu(s) 6.13 -3.14 -0.91; Al(s) 4.28 -4.60 0.20; Al(s) 5.74 -0.56 -0.03; Al(s) 1.79 -2.12 0.20"}}, "notes": ["Past the top further bonds part, to give Al(C2H5)2I* + Cu* + C2H5*, so the path doesn't end at the equation's products, and any backward rate follows only from detailed balance."], "doubts": ["Some of these results are doubtful; see the notes after them."], "notes_on_the_results": {"doubts": ["Cu* moves distant atoms of the slab by up to 0.63 Å, so its energy may include a change of the face itself.", "The top moves an atom of the slab by 0.78 Å, so it doesn't simply lie on the face as that was cut."]}, "run_times": ["a search for a fragment's poses with the learned potential PET-MAD (110 atoms): 2,764 s on 16 vCPUs (AMD EPYC).", "a search for a step's saddles with the learned potential PET-MAD (112 atoms): 5,663 s on 16 vCPUs (AMD EPYC).", "rev-vdW-DF2 search for a saddle and its ends in our DFT code, with the learned potential PET-MAD choosing the steps (112 atoms): 3,802 s on 32 vCPUs (AMD EPYC).", "rev-vdW-DF2 relaxation of a slab in our DFT code (88 atoms): 45 s on 16 vCPUs (AMD EPYC).", "rev-vdW-DF2 single point on a slab in our DFT code, with a search for lower electronic states, 3 runs (88 to 112 atoms): 40 to 435 s each on 16 vCPUs (AMD EPYC).", "r²SCAN+rVV10 single point on a slab in our DFT code, with a search for lower electronic states, 2 runs (88 to 112 atoms): 124 to 169 s each on 16 vCPUs (AMD EPYC).", "optB88-vdW single point on a slab in our DFT code, with a search for lower electronic states, 2 runs (88 to 112 atoms): 51 to 56 s each on 16 vCPUs (AMD EPYC).", "RPBE single point on a slab in our DFT code, with a search for lower electronic states, 2 runs (88 to 112 atoms): 32 to 85 s each on 16 vCPUs (AMD EPYC, Intel Xeon).", "searches for saddles and their ends with a learned potential, and not DFT (112 atoms): 13 s on one shared H100.", "rev-vdW-DF2 force constants of an adsorbate by finite differences in our DFT code, 4 runs (112 atoms): 1,028 to 1,602 s each on 16 vCPUs (AMD EPYC)."]}